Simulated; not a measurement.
{"formula": "Ta2V3B6", "space_group": "Cmmm", "property": "optical response and colour of a metal", "method": {"name": "r²SCAN", "program": "dft", "known_error": "In our tests on 21 metals, its reflectance near 633 nm missed the measured one by 4 percentage points in the median, but by 19 to 28 in copper, TiN and AuAl₂, and in an earlier test by 38 in VN."}, "notes": ["The spectrum is that of independent particles, without local fields or spin–orbit coupling. The free electrons' damping isn't calculated, but taken as 0.1 eV. The transitions between bands are smeared by 0.1 eV, and their lifetimes, which would smooth peaks and dips, are left out.", "A reflectance is a flat surface's at normal incidence, and the colour is that of its mirror reflection in daylight. They and ε are means over polarisations. The film is free-standing and has that mean ε, and the sunlight is AM1.5G. The sphere is far smaller than the wavelength, and a value for a range is a mean over photon energy.", "The lowest plasmon is taken as the first energy at which ε₁ rises through zero with an ε₂ under 2, or under 5 if that zero is sharp. The strongest peak of energy loss can lie far higher. Over 8 eV ε₁ often grazes zero, so the plasmon can be many eV wide, and another zero could have counted. Its energy hasn't been tested against measurement."], "values": {"unscreened_plasma_energy_of_free_electrons_eV": 4.22, "least_unscreened_plasma_energy_over_polarisations_eV": 3.83, "polarisation_of_plasmon_and_onset": "along b", "lowest_plasmon_eV": 23.92, "interband_onset_eV": null, "reflectance_percent": {"450 nm": 48, "550 nm": 51, "633 nm": 54, "650 nm": 55}, "permittivity_at_633_nm": {"ε1": 0.51, "ε2": 21}, "interband_ε2": {"0.5 eV": 65, "0.75 eV": 35, "1 eV": 35, "1.25 eV": 34, "1.5 eV": 28, "2 eV": 20, "3 eV": 15, "5 eV": 11}, "colour_CIELAB": {"L*": 77, "a*": 1, "b*": 3, "C*": 3}, "sunlight_absorbed_by_an_opaque_piece_percent": 42, "daylight_through_a_10_nm_film_percent": 23, "width_of_hyperbolic_range_eV": 0.0, "absorption_of_a_small_sphere_in_water_um2_per_um3": {"400 to 700 nm": 13, "700 to 1350 nm": 4.7}, "mean_interband_ε2_from_800_to_2500_nm": 37}, "structure": {"cell": {"a": 3.037, "b": 21.875, "c": 3.155}, "sites": [["Ta", "4i", 0, 0.3825, 0], ["V", "2a", 0, 0, 0], ["V", "4j", 0, 0.1969, 0.5], ["B", "4i", 0, 0.2729, 0], ["B", "4j", 0, 0.0816, 0.5], ["B", "4j", 0, 0.4609, 0.5]], "relaxed_in": "r²SCAN", "starting_structure": "a calculated one from the Open Quantum Materials Database"}, "ground_state": {"method": "r²SCAN", "program": "dft", "energy_above_hull_meV_per_atom": 51, "magnetic_order": "none"}, "notes_on_the_results": {"notes": ["The DFT code found the electrons' ground state again for the spectrum, with its own PAW datasets, at the structure that an earlier build had relaxed. The spectrum's ε₁ includes, at each photon energy, the part from the empty bands above those that are summed, and from the atoms' cores where their datasets allow that.", "The free electrons' plasma energy is 4.22 eV (4.4 along a, 4.4 along b and 3.8 along c). The plasmon is given for light polarised along b, where the crystal conducts best. That polarisation's ε₁ first rises through zero at 1.14 eV, but with an ε₂ of 28 that is too damped to count as a plasmon. The lowest zero that is sharp, or has little loss, is the plasmon at 23.92 eV.", "For light polarised along b, the ε₂ of the transitions between bands is already over 1 at 0.3 eV, the lowest energy that is looked at, so no onset is given. A clear window, in which it stays under 1 just above the plasmon, is looked for only where the plasmon lies under 5 eV.", "At 633 nm, by axis, ε is −0.34 + 18i along a, −1.1 + 21i along b and 2.9 + 24i along c. Depending on the polarisation, it reflects 52% along a, 56% along b and 55% along c, a contrast of 4 points.", "The absorption of a small sphere of it in water has no strong, clear peak between 0.5 and 5 eV, but rises to 44 μm² per μm³ by 5 eV. The sphere's plasmon needs ε₁ near −3.5 and a small ε₂.", "From 6.19 eV to 8 eV, the highest that is looked at, ε₁ is negative for one polarisation and positive for another, and that is the widest of several such stretches. But to count as hyperbolic it has to be larger in size than ε₂ in both, and no such range is 0.05 eV wide. Within that stretch it comes nearest at 7.80 eV, where ε is 1.2 + 7.0i along a, −0.80 + 7.1i along b and −1.8 + 8.8i along c."]}, "run_times": {"this_property": ["r²SCAN single point with independent-particle optics (11 atoms, 630 k-points, 64 empty bands, k·p interpolation between 315 of the k-points): 24 s on 16 vCPUs (Intel Xeon)."]}}